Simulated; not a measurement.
{"formula": "Sb2Te3", "space_group": "R-3m", "property": "the elastic constants, and the bulk, shear and Young's moduli", "method": {"name": "small strains, starting from the crystal as relaxed in r²SCAN+D3", "program": "our DFT code", "run_in": "r²SCAN+D3", "as_run": ["Our DFT code strained the relaxed crystal, in r²SCAN+D3."], "by_quantity": ["bulk modulus: r²SCAN+D3, Hill's mean"], "in_general": "The cell is strained slightly along each independent direction, its atoms are relaxed, and the elastic constants are read from the stresses, in the ground state's own method and magnetic order. The moduli are Hill's means for a dense polycrystal at 0 K. They say how a perfect crystal gives at first, and nothing of when it yields or breaks. Our DFT code, VASP or ABINIT gives the forces and stresses, and our own scripts fit the constants to them. Outside our DFT code they also relax the atoms, and they correct VASP's stress for its cutoff."}, "notes": ["Our DFT code strained the relaxed crystal, in r²SCAN+D3."], "structure": {"cell": {"a": 4.28, "c": 30.973}, "sites": [["Sb", "6c", 0, 0, 0.3971], ["Te", "3a", 0, 0, 0], ["Te", "6c", 0, 0, 0.2149]], "relaxed_in": "r²SCAN+D3", "starting_structure": "a measured one from the Crystallography Open Database"}, "values": {"bulk_modulus_in_GPa": 30, "shear_modulus_in_GPa": 20, "Young's_modulus_in_GPa": 50}, "notes_on_the_results": {"notes": ["Elastic constants in GPa (atoms relaxed under strains of about 1%, x along a and y in the plane of a and b): C₁₁ = 77.0, C₁₂ = 18.8, C₁₃ = 18.0, C₃₃ = 32.7, C₄₄ = 20.5, C₁₄ = −10.6.", "A polycrystal, by Hill's mean: bulk modulus 30.4 GPa, shear modulus 20.2 GPa, Young's modulus 49.6 GPa, Poisson's ratio 0.23."]}, "run_times": {"this_calculation": ["Our DFT code, r²SCAN+D3 relaxation in a fixed cell for the elastic constants, 5 runs (5 atoms, 16×16×16 k-mesh): from 1.8 min (3 steps) to 5.0 min (5 steps) on 16 vCPUs (Intel Xeon), summing to 17 min.", "Our DFT code, r²SCAN+D3 single point for the elastic constants (5 atoms, 16×16×16 k-mesh): 32 s on 16 vCPUs (Intel Xeon).", "Together these used 4.8 vCPU-hours."]}}